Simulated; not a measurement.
{"formula": "La5O2NS4", "space_group": "C2/m", "property": "point defect", "of": {"defect": "Zr on La's site", "site": ["La", "4i", 0.0778, 0, 0.5933]}, "method": {"name": "HSE06 supercell at one k-point, with the atoms held where r²SCAN left them after a search in PBEsol, and corrected for its size", "program": "VASP 6.6.1, with our DFT code for the band gap and the permittivities, and pydefect 0.10.1 for the correction", "known_error": "Twenty donors' levels were 0.13 eV from measured ones on average, but the eight deeper than 0.1 eV were 0.3 off and the worst 1.2."}, "notes": ["Charges from +1 to −1 were calculated, in a supercell of 72 atoms whose images lie 10.0 Å apart. There, at one mean-value k-point, away from Γ, VASP relaxed ten defect structures with PBEsol, and then, with r²SCAN, the best at each charge that the defect held. A relaxation stops, often at its first step in the second functional, once it is predicted to gain under 4 meV more in the first or 8 meV in the second, and that gain is counted. One that runs out of steps may have up to 50 meV left. The size correction (after Kumagai and Oba) uses a static permittivity of 19 to 21 by axis. Of three sites it is on the one that is lowest at a charge of +1, by 0.79 and 1.40 eV in PBEsol. Its other charges were started only there, and on another site its levels may differ. Of the five sites that La has, only three were calculated.", "The remaining notes are on the crystal's structure and ground state.", "The gap in r²SCAN is typically 20 to 30% too narrow, by our tests."], "caution": "Some of these results are doubtful; see the notes after them.", "structure": {"cell": {"a": 15.784, "b": 4.097, "c": 16.79, "beta": 101.04}, "sites": [["La", "4i", 0.0165, 0, 0.1673], ["La", "4i", 0.0778, 0, 0.5933], ["La", "4i", 0.2667, 0, 0.2064], ["La", "4i", 0.3592, 0, 0.5859], ["La", "4i", 0.3756, 0, 0.9755], ["O", "4i", 0.1379, 0, 0.0964], ["O", "4i", 0.4966, 0, 0.0857], ["N", "4i", 0.0728, 0, 0.4504], ["S", "4i", 0.1785, 0, 0.9005], ["S", "4i", 0.2869, 0, 0.4058], ["S", "4i", 0.3424, 0, 0.7567], ["S", "4i", 0.453, 0, 0.2836]], "relaxed_in": "r²SCAN", "starting_structure": "a calculated one from the Materials Project"}, "values": {"host_band_gap_eV": 2.27, "stable_charges": [1, 0, -1], "transition_levels": [{"charges": "+1/0", "above_valence_band_eV": 1.91, "below_conduction_band_eV": 0.36}, {"charges": "0/-1", "above_valence_band_eV": 2.24, "below_conduction_band_eV": 0.03}]}, "ground_state": {"method": "r²SCAN", "program": "our DFT code", "energy_above_hull_meV_per_atom": 3, "magnetic_order": "none"}, "notes_on_the_results": {"notes": ["VASP then ran HSE06 on four of the defect's structures and on the perfect cell, with the atoms held. Those are the states that were stable in r²SCAN or might become so, and the hybrid hasn't tested any other charge. The valence-band top is the perfect cell's highest level, moved by r²SCAN's step from its k-point to the true top, and the gap of 2.3 eV is HSE06's by our DFT code.", "As the Fermi level rises through the gap, the defect's charge goes from +1 to 0, then −1. (+1/0) lies 1.91 eV above the valence-band top and 0.36 eV below the conduction-band bottom. (0/−1) lies 2.24 eV above the valence-band top and 0.03 eV below the conduction-band bottom.", "Counting from the valence-band top, the study from r²SCAN's energies, in the same gap, has (+1/0) at 1.76 eV; (0/−1) unsettled at 2.25 eV. That study's energy at a charge of 0 isn't plain r²SCAN's, whose self-interaction tends to spread a carrier. The trapped electron's energy is taken from its orbital, as calculated in the same structure without that carrier. Not all of that study's levels are settled.", "At a charge of +1, it has 2 N at 2.05 Å and 4 S at 2.77 to 2.91 Å, where La had 2 N at 2.35 to 2.39 Å and 4 S at 2.96 to 3.01 Å. At a charge of 0, with one unpaired electron and 48% of the atoms' spin on one Zr, it has 2 N at 2.03 Å and 4 S at 2.88 to 2.99 Å, where La had 2 N at 2.35 to 2.39 Å and 4 S at 2.96 to 3.01 Å. At a charge of −1, it has 2 N at 2.03 Å and 4 S at 2.92 to 2.98 Å, where La had 2 N at 2.35 to 2.39 Å and 4 S at 2.96 to 3.01 Å.", "With self-interaction taken out, the study in r²SCAN traps an electron 0.51 eV from the conduction-band bottom, at a charge of 0. Methods can differ by half an eV or more on such a carrier, even on one structure.", "Where Zr has a partly filled d or f shell, its levels are less sure, since its structures and spins are r²SCAN's, and a hybrid too can misplace such a shell. Much of the conduction-band bottom lies on La, whose 4f levels r²SCAN misplaces, so the defect's levels are less sure than usual.", "Places off the site weren't searched at a charge of +1, and so small an ion may lie lower at one. Only the nearest neighbours are listed, so longer bonds may be left out.", "The level (0/−1) lies so near the conduction-band bottom that the charge −1 may not be stable."]}, "run_times": {"this_property": ["Our DFT code, r²SCAN single point (24 atoms, 24 k-points): 19 s on 4 vCPUs (Intel Xeon).", "Our DFT code, HSE06 single point with band energies (24 atoms, 24 k-points, bands at 3 k-points): 4.4 min on 32 vCPUs (Intel Xeon).", "Our DFT code, r²SCAN single point with band energies (24 atoms, 40 k-points, bands at 4 k-points): 13 s on 16 vCPUs (Intel Xeon).", "Our DFT code, r²SCAN DFPT Γ-point phonons, permittivity and Born charges with their ground state (24 atoms, 40 k-points, 160-point k-mesh for the field's response in a reduced basis): 66 min on 16 vCPUs (AMD EPYC).", "pydefect, finite-size charge corrections, 18 runs: 1 to 4 s each on 4 vCPUs, summing to 41 s.", "Its runs, timed or not, include those on the perfect crystal, and the semilocal search for the defect's structures."]}}